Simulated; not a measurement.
{"formula": "PbEuI4", "space_group": "C2/m", "property": "magnetic ground state among collinear orders", "method": {"name": "r²SCAN+rVV10", "program": "dft", "known_error": "On compounds whose moments are Eu's in our tests, it told rightly whether a magnet has a net moment or is an antiferromagnet in 40 of 65, gave a net moment to 25 of the 51 antiferromagnets, and gave moments to all 6 that have no magnetic order. Its competing phases and elements may have used any of our builds. Put on one zero, their energies agreed within 0.13 meV per atom in nine of ten, but about one magnetic run in fifty ended in another state."}, "notes": ["The moments are spins alone, and a site's is that within a sphere whose radius is about 0.4 of its atom's shortest bond.", "The values with spin–orbit coupling rest on a further run, with no atom moved and the spins started along c. All the others leave it out.", "r²SCAN can make the volume of a compound of divalent Eu 5% too small.", "r²SCAN puts europium's filled 4f states too high, so the real gap may be much wider than r²SCAN's.", "The ground state's two gaps alone don't show whether spin–orbit coupling has inverted the bands.", "With spin–orbit coupling a gap in r²SCAN+rVV10 is usually too narrow, unless the bands are inverted, so it needn't be nearer the real one than the gap without."], "caution": "Some of these results are doubtful; see the notes after them.", "structure": {"cell": {"a": 16.109, "b": 4.602, "c": 8.003, "beta": 119.67}, "sites": [["Pb", "2a", 0, 0, 0], ["Eu", "2d", 0, 0.5, 0.5], ["I", "4i", 0.131, 0, 0.7977], ["I", "4i", 0.368, 0, 0.7011]], "relaxed_in": "r²SCAN+rVV10", "starting_structure": "a calculated one, made by putting other elements into a structure from the Materials Project or the Crystallography Open Database and relaxing it with the learned potential PET-OMat"}, "values": {"magnetic_order": "ferromagnetic", "kind_of_order_is_decided_in_this_method": false, "net_moment_μB_per_formula_unit": 7.0, "magnetisation_T": 0.32, "site_moments_μB": {"Eu": 6.93}, "with_spin_orbit": {"sizes_of_spin_moments_μB": {"Eu": 6.89}, "net_spin_moment_μB_per_formula_unit": 6.97}, "without_it_on_the_same_k_points": {"sizes_of_spin_moments_μB": {"Eu": 6.93}, "net_spin_moment_μB_per_formula_unit": 7.0}, "list_of_orders": [{"order": "spins opposed in none of the Eu–Eu pairs at 4.60 Å, all at 8.00 Å and none at 8.38 Å", "energy_meV_per_magnetic_atom": -0.1}, {"order": "spins opposed in none of the Eu–Eu pairs at 4.60 Å, all at 8.00 Å and all at 8.38 Å", "energy_meV_per_magnetic_atom": -0.1}, {"order": "spins opposed in none of the Eu–Eu pairs at 4.60 Å, none at 8.00 Å and all at 8.38 Å", "energy_meV_per_magnetic_atom": -0.1}, {"order": "parallel spins", "energy_meV_per_magnetic_atom": 0}, {"order": "spins opposed in all of the Eu–Eu pairs at 4.60 Å, none at 8.00 Å and half at 8.38 Å", "energy_meV_per_magnetic_atom": 2.6}]}, "ground_state": {"method": "r²SCAN+rVV10", "program": "dft", "energy_above_hull_meV_per_atom": 4}, "notes_on_the_results": {"notes": ["By their coarse meshes of k-points, the list's energies can be several meV off.", "The magnetic order is undecided, since the lowest states are too close to rank with confidence. One of them has opposed spins and no net moment, and the values are for another.", "No state is clearly lower than this one, of those found from six collinear starts. The list's distances and energies, per Eu, are from rougher runs with fewer k-points, on the structure relaxed from parallel spins. With the full k-points, and relaxed only where that promised a gain, the best other state lies 0.1 meV per Eu lower. That is so slight that parallel spins are shown by convention. In the rougher runs, an opposed order at +2.6 meV per Eu has a gap in r²SCAN+rVV10 that is 0.07 eV wider than parallel spins'. The list leaves out further states, from +2.6 up."]}}